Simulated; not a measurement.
{"formula": "Ba5Al2S8", "space_group": "Cmce", "property": "spin–orbit splittings at the band edges", "method": {"name": "r²SCAN with spin–orbit coupling", "program": "dft", "known_error": "In our tests on 11 semiconductors with no atom heavier than tellurium, r²SCAN's split-off energies were typically 5% under the measured ones (in Carrier and Wei, arXiv:cond-mat/0403409), while its gaps are usually too narrow, and its spin splittings have had only one test against measurement (Sakano et al., arXiv:1205.3005)."}, "notes": ["The bands, and so the gap, were made self-consistent with spin–orbit coupling, with no atom moved.", "The crystal has an inversion, which with time reversal keeps every level twofold, so no band's spins are split.", "Coordinates of k are in the reciprocal axes of the conventional cell.", "The remaining notes are on the crystal's structure and ground state.", "The gap in r²SCAN+rVV10 is typically 20 to 30% too narrow, by our tests."], "structure": {"cell": {"a": 22.409, "b": 12.087, "c": 11.847}, "sites": [["Ba", "8e", 0.25, 0.2439, 0.25], ["Ba", "16g", 0.0978, 0.1599, 0.5057], ["Ba", "16g", 0.1018, 0.007, 0.8428], ["Al", "8d", 0.2504, 0, 0], ["Al", "8f", 0, 0.1863, 0.2322], ["S", "8f", 0, 0.0305, 0.346], ["S", "8f", 0, 0.1455, 0.042], ["S", "16g", 0.0914, 0.2461, 0.7578], ["S", "16g", 0.1877, 0.0005, 0.648], ["S", "16g", 0.1891, 0.1474, 0.0042]], "relaxed_in": "r²SCAN+rVV10", "starting_structure": "a guess, made by putting other elements into another crystal's structure, and relaxing or resizing it with learned potentials"}, "values": {"r²SCAN_gap_without_the_coupling_eV": 3.08, "r²SCAN_gap_with_the_coupling_eV": 3.08, "valence_top_at": "zone-boundary point k = (1, 0, 0)", "conduction_bottom_at": "zone-boundary point k = (1, 0, 0)", "valence_spin_splitting_meV": 0, "valence_spin_splitting_coefficient_α_eV_Å": 0, "conduction_spin_splitting_meV": 0, "conduction_spin_splitting_coefficient_α_eV_Å": 0}, "ground_state": {"method": "r²SCAN+rVV10", "program": "dft", "energy_above_hull_meV_per_atom": 0, "magnetic_order": "none"}, "notes_on_the_results": {"notes": ["Without the coupling, neither edge is a threefold level that lies clear of the other bands, so no split-off energy is given."]}, "run_times": {"this_property": ["r²SCAN single point (60 atoms, 6 k-points): 52 s on 4 vCPUs (Intel Xeon).", "r²SCAN single point (60 atoms, 36 k-points): 29 s on 16 vCPUs (Intel Xeon).", "r²SCAN single point with band energies, 2 runs (60 atoms, 6 k-points): 29 s (bands at 9 k-points) and 89 s (bands at 26 k-points) on 16 vCPUs (Intel Xeon).", "r²SCAN+SOC single point with band energies (60 atoms, 6 k-points, with a search for the band edges over many further k-points): 2.3 min on 16 vCPUs (Intel Xeon).", "Together these used 80 vCPU-minutes."]}}